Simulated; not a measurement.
{"formula": "ErBiW2O9", "space_group": "Pnma", "property": "relaxed structure and ground state", "method": {"name": "LDA", "program": "our DFT code", "in_general": "The crystal is relaxed with density functional theory in our DFT code, a plane-wave PAW code, using LDA, the local density approximation, with spin. DFT starts from a learned potential's guess (PET-MAD or PET-OMat) where that lies near the starting structure, and from the starting structure too where the guess goes far. A few collinear magnetic orders are tried wherever a moment survives, and the relaxation keeps the starting symmetry unless such an order lowers it. All this is at 0 K, for perfectly ordered crystals, without zero-point energy, spin–orbit coupling, a Hubbard U or long-range dispersion forces.", "caveats": ["Holding 4f in the core can leave false steps in formation energy against La and Lu, which keep it in the valence. We haven't measured them in LDA. A frozen 4f shell overstates the lanthanides' contraction. In our r²SCAN tests against measured cells, insulators' volumes were typically 2% too large with Pr or Nd and 1 to 2% too small with Dy to Tm, against 0.5% too large with Y, La or Lu.", "Spin–orbit coupling, which is left out, may narrow this gap. In our tests on 266 insulators with bismuth, pooled over methods from PBE and r²SCAN to hybrids and G₀W₀, it took 0.45 eV off the gap in the median, and up to 1.7.", "Its PAW files were made for PBE, and in tests two programs' LDA formation energies typically differed by 0.01 eV per atom, and by 0.02 in oxides.", "Our PAW files hold the 4f electrons of Er in the core, as those of a trivalent ion, so its 4f moments and levels are left out unless a method treats that shell by name."]}, "notes": ["Er is calculated as trivalent, with its 4f electrons held in the core, so their moment and levels are left out. Its PAW file is pslibrary's, regenerated by Quantum ESPRESSO 7.5's atomic code with an added f projector that was set by agreement with VASP.", "Holding 4f in the core can leave false steps in formation energy against La and Lu, which keep it in the valence. We haven't measured them in LDA. A frozen 4f shell overstates the lanthanides' contraction. In our r²SCAN tests against measured cells, insulators' volumes were typically 2% too large with Pr or Nd and 1 to 2% too small with Dy to Tm, against 0.5% too large with Y, La or Lu."], "structure": {"cell": {"a": 31.571, "b": 5.567, "c": 3.861}, "sites": [["Er", "4c", 0.1678, 0.25, 0.2409], ["Bi", "4c", 0.0281, 0.25, 0.7698], ["W", "4c", 0.2938, 0.25, 0.2949], ["W", "4c", 0.42, 0.25, 0.7862], ["O", "4c", 0.2383, 0.25, 0.2341], ["O", "4c", 0.2979, 0.25, 0.7578], ["O", "4c", 0.4263, 0.25, 0.2541], ["O", "8d", 0.0292, 0.519, 0.2452], ["O", "8d", 0.1145, 0.4992, 0.2416], ["O", "8d", 0.1784, 0.0308, 0.7379]], "relaxed_in": "LDA", "starting_structure": "a calculated one from the Materials Project", "before_relaxation": {"space_group": "Pnma", "cell": {"a": 32.713, "b": 5.749, "c": 3.916}, "sites": [["Er", "4c", 0.1672, 0.25, 0.2399], ["Bi", "4c", 0.0267, 0.25, 0.7732], ["W", "4c", 0.2934, 0.25, 0.2684], ["W", "4c", 0.42, 0.25, 0.7629], ["O", "4c", 0.2382, 0.25, 0.2359], ["O", "4c", 0.2977, 0.25, 0.7479], ["O", "4c", 0.4267, 0.25, 0.2486], ["O", "8d", 0.0294, 0.5198, 0.2442], ["O", "8d", 0.1143, 0.5002, 0.2429], ["O", "8d", 0.1787, 0.0309, 0.7379]]}}, "values": {"volume_Å3_per_atom": 13.05, "density_g_per_cm3": 8.69, "formation_energy_eV_per_atom": -2.637, "band_gap_eV": 2.56, "least_direct_gap_eV": 2.87, "magnetic_order_without_4f_moments": "none"}, "notes_on_the_results": {"notes": ["Relaxed ErBiW₂O₉: space group Pnma, 52 atoms in the primitive cell, 13.05 Å³ per atom, 8.69 g/cm³", "Neighbours: Er has 7 O at 2.18 to 2.32 Å [2 more O at 2.99 Å]. Bi has 6 O (2 at 2.22, 2 at 2.37 and 2 at 2.52 Å). W1 has 5 O (4 at 1.77 to 1.81 and 1 at 2.08 Å) [WO₅ trigonal bipyramid]. W2 has 6 O (2 at 1.78, 1 at 1.82 and 3 at 2.06 Å) [WO₆ octahedron, uneven bonds, angles 77 to 103°]. O1 and O5 have 1 W at 1.77 to 1.78 Å and 1 Er at 2.18 to 2.22 Å. O2 and O3 have 2 W (1 at 1.79 to 1.82 and 1 at 2.06 to 2.08 Å) (168 to 172° apart). O4 has 1 W at 2.06 Å and 3 Bi (1 at 2.22, 1 at 2.37 and 1 at 2.52 Å). O6 has 1 W at 1.81 Å and 2 Er at 2.30 and 2.32 Å. The shortest Bi–W distance is 3.42 Å, Er–W 3.49 Å, Bi–Bi 3.75 Å, Er–Er 3.86 Å and W–W 3.86 Å.", "DFT ends in this structure both from the starting structure and from a learned potential's guess.", "Formation energy: −2.637 eV per atom, from hcp Er (space group P6_3/mmc), rhombohedral Bi (space group R-3m), bcc W (space group Im-3m) and O₂ molecules.", "Magnetism: no moments survive from a start with parallel spins. Er's 4f moment is left out, since its 4f electrons are held in the core.", "Band gap (LDA): 2.56 eV, indirect, from the zone-boundary point k = (0, 0.5, 0.5) to Γ. The least direct gap is 2.87 eV, at a point near k = (0, 0.24, 0). Spin–orbit coupling, which is left out, may narrow this gap. In our tests on 266 insulators with bismuth, pooled over methods from PBE and r²SCAN to hybrids and G₀W₀, it took 0.45 eV off the gap in the median, and up to 1.7. Here k is in the reciprocal axes of the conventional cell."]}, "run_times": {"this_calculation": ["The learned potential PET-OMat, first guess at the structure, which DFT may not use (52 atoms): 13 s on 4 vCPUs (AMD EPYC).", "Our DFT code, LDA single point, 3 runs (52 atoms): from 22 s (60 k-points) to 2.4 min (20 k-points, spin-polarised) on 16 vCPUs, summing to 3.3 min.", "Our DFT code, LDA relaxation, 2 runs (52 atoms): 3.0 min (20 k-points, 17 steps) and 3.2 min (18 k-points, 10 steps) on 16 vCPUs.", "Our DFT code, LDA single point with band energies, 2 runs (52 atoms, 20 k-points): 36 s (bands at 40 k-points) and 42 s (bands at 51 k-points) on 16 vCPUs (AMD EPYC).", "Together these used 2.9 vCPU-hours."]}}